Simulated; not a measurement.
{"formula": "Sc3RuPt2", "space_group": "P4/mmm", "property": "Mössbauer parameters", "of": {"nucleus": "99Ru"}, "method": {"name": "r²SCAN", "program": "dft", "known_error": "In our tests its isomer shifts missed 11 measured ones by 0.06 mm/s on average, of a range of 1.9."}, "notes": ["The parameters are for atoms at rest. Velocities are for the γ ray of 89.4 keV. The coupling is eQVzz, for the excited level's tabulated quadrupole moment Q of +231 mb (Stone, IAEA, INDC(NDS)-0833, 2021).", "The isomer shift is against Ru metal, from the density at the nucleus by a straight line that is fitted to the measured shifts of 11 sites. Four of those are complex ions, which we calculated in salts of our own choice. We haven't compared this nucleus's calculated couplings with measured ones.", "Spin–orbit coupling is left out, which can move the gradients at and beside Pt. In our tests it moved some heavy elements' by next to nothing, and Bi's in Bi₂Se₃ by over half."], "values": {"sites": {"Ru": {"isomer_shift_mm_per_s": -0.17, "quadrupole_coupling_mm_per_s": 0.22, "Vzz_1e21_V_per_m2": 2.85, "asymmetry": 0, "Vzz_axis": "along c"}}}, "structure": {"cell": {"a": 3.303, "c": 9.421}, "sites": [["Sc", "1a", 0, 0, 0], ["Sc", "2g", 0, 0, 0.3397], ["Ru", "1d", 0.5, 0.5, 0.5], ["Pt", "2h", 0.5, 0.5, 0.1653]], "relaxed_in": "r²SCAN", "starting_structure": "a calculated one from the Alexandria database"}, "ground_state": {"method": "r²SCAN", "program": "dft", "energy_above_hull_meV_per_atom": 7, "magnetic_order": "none"}, "notes_on_the_results": {"notes": ["By Löwdin's projections, Ru's d orbitals hold 7.57 electrons, and dxy + dx²−y² − (dxz + dyz)/2 − dz² is 0.00, with z along the axis of Vzz. These counts move charge from anions to cations, so they compare only between sites with like neighbours, and to about 0.03 electron. A positive imbalance makes Vzz more positive, but uneven p orbitals, which aren't counted, often outweigh it."]}, "run_times": {"this_property": ["r²SCAN single point with electric field gradients (6 atoms, 3,888 k-points): 13 s on 16 vCPUs (Intel Xeon).", "r²SCAN single point with electric field gradients (6 atoms, 1,800 k-points): 20 s on 4 vCPUs (AMD EPYC).", "r²SCAN single point (6 atoms, 864 k-points): 14 s on 4 vCPUs (AMD EPYC).", "Together these used 5.7 vCPU-minutes."]}}